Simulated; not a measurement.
{"formula": "Sc4GeCAs", "space_group": "I4mm", "property": "optical response and colour of a metal", "method": {"name": "r²SCAN", "program": "dft", "known_error": "In our tests on 21 metals, its reflectance near 633 nm missed the measured one by 4 percentage points in the median, but by 19 to 28 in copper, TiN and AuAl₂, and in an earlier test by 38 in VN."}, "notes": ["The spectrum is that of independent particles, without local fields or spin–orbit coupling. The free electrons' damping isn't calculated, but taken as 0.1 eV. The transitions between bands are smeared by 0.1 eV, and their lifetimes, which would smooth peaks and dips, are left out.", "A reflectance is a flat surface's at normal incidence, and the colour is that of its mirror reflection in daylight. They and ε are means over polarisations. The film is free-standing and has that mean ε, and the sunlight is AM1.5G. The sphere is far smaller than the wavelength, and a value for a range is a mean over photon energy. The dip is the lowest clear local minimum from 390 to 750 nm, and its place is only rough.", "The lowest plasmon is taken as the first energy at which ε₁ rises through zero with an ε₂ under 2, or under 5 if that zero is sharp. The strongest peak of energy loss can lie far higher. Over 8 eV ε₁ often grazes zero, so the plasmon can be many eV wide, and another zero could have counted. Its energy hasn't been tested against measurement."], "values": {"unscreened_plasma_energy_of_free_electrons_eV": 2.49, "polarisation_of_plasmon_and_onset": "none, as they are those of the mean ε", "lowest_plasmon_eV": 16.23, "interband_onset_eV": null, "reflectance_percent": {"450 nm": 40, "550 nm": 44, "633 nm": 42, "650 nm": 41}, "permittivity_at_633_nm": {"ε1": 10, "ε2": 14}, "dip_in_reflectance": {"wavelength_nm": 720, "reflectance_percent": 37}, "interband_ε2": {"0.5 eV": 17, "0.75 eV": 16, "1 eV": 18, "1.25 eV": 13, "1.5 eV": 12, "2 eV": 14, "3 eV": 10, "5 eV": 8.5}, "colour_CIELAB": {"L*": 72, "a*": -1, "b*": 5, "C*": 5}, "sunlight_absorbed_by_an_opaque_piece_percent": 57, "daylight_through_a_10_nm_film_percent": 31, "width_of_hyperbolic_range_eV": 0.0, "absorption_of_a_small_sphere_in_water_um2_per_um3": {"400 to 700 nm": 13, "700 to 1350 nm": 6.6}, "mean_interband_ε2_from_800_to_2500_nm": 15}, "structure": {"cell": {"a": 4.333, "c": 14.041}, "sites": [["Sc", "2a", 0, 0, 0], ["Sc", "2a", 0, 0, 0.3266], ["Sc", "4b", 0, 0.5, 0.162], ["Ge", "2a", 0, 0, 0.5233], ["C", "2a", 0, 0, 0.1663], ["As", "2a", 0, 0, 0.8045]], "relaxed_in": "r²SCAN", "starting_structure": "a calculated one from the Alexandria database"}, "ground_state": {"method": "r²SCAN", "program": "dft", "energy_above_hull_meV_per_atom": 61, "magnetic_order": "none"}, "notes_on_the_results": {"notes": ["The free electrons' plasma energy is 2.49 eV (2.4 across c and 2.6 along c). The mean ε₁ first rises through zero at 0.63 eV, but with an ε₂ of 16 that is too damped to count as a plasmon. The lowest zero that is sharp, or has little loss, is the plasmon at 16.23 eV.", "Up to 8 eV, the mean ε₂ of the transitions between bands has local peaks of 15 at 2.1 eV and 13 at 3.9 eV. It is already over 1 at 0.3 eV, the lowest energy that is looked at, so no onset is given. A clear window, in which it stays under 1 just above the plasmon, is looked for only where the plasmon lies under 5 eV.", "At 633 nm, depending on the polarisation, it reflects 43% across c and 40% along c, a contrast of 3 points.", "The absorption of a small sphere of it in water has no strong, clear peak between 0.5 and 5 eV, but rises to 56 μm² per μm³ by 5 eV. The sphere's plasmon needs ε₁ near −3.5 and a small ε₂.", "From 4.39 eV to 6.15 eV, ε₁ is negative for one polarisation and positive for another, and that is the widest of several such stretches. But to count as hyperbolic it has to be larger in size than ε₂ in both, and no such range is 0.05 eV wide. Within that stretch it comes nearest at 5.92 eV, where ε is −2.5 + 8.2i across c and 1.8 + 8.6i along c."]}, "run_times": {"this_property": ["r²SCAN single point with independent-particle optics (7 atoms, 512 k-points, 100 bands, k·p interpolation between the k-points): 70 s on 4 vCPUs (AMD EPYC)."]}}